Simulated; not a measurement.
{"formula": "MoI2", "space_group": "Cmce", "property": "relaxed structure and ground state", "method": {"name": "PBEsol", "program": "dft", "in_general": "The crystal is relaxed with density functional theory in a plane-wave PAW code, using PBEsol, a GGA functional, with spin. DFT starts from a learned potential's guess (PET-MAD or PET-OMat) where that lies near the starting structure, and from the starting structure too where the guess goes far. A few collinear magnetic orders are tried wherever a moment survives, and the relaxation keeps the starting symmetry unless such an order lowers it. All this is at 0 K, for perfectly ordered crystals, without zero-point energy, spin–orbit coupling, a Hubbard U or long-range dispersion forces.", "caveats": ["Spin–orbit coupling, which is left out, may narrow this gap. In our tests on 207 iodides, pooled over methods from PBE and r²SCAN to hybrids and G₀W₀, it took 0.2 eV off the gap in the median, and up to 0.5."]}, "values": {"volume_Å3_per_atom": 35.44, "density_g_per_cm3": 5.46, "formation_energy_eV_per_atom": -0.397, "band_gap_eV": 1.71, "least_direct_gap_eV": 1.71, "magnetic_order": "none"}, "structure": {"cell": {"a": 16.231, "b": 12.544, "c": 12.531}, "sites": [["Mo", "8d", 0.1157, 0, 0], ["Mo", "8f", 0, 0.0673, 0.134], ["Mo", "8f", 0, 0.134, 0.9327], ["I", "8d", 0.2888, 0, 0], ["I", "8f", 0, 0.154, 0.3461], ["I", "16g", 0.1197, 0.0695, 0.7907], ["I", "16g", 0.1198, 0.209, 0.0694]], "relaxed_in": "PBEsol", "starting_structure": "a measured one from the Crystallography Open Database", "before_relaxation": {"space_group": "Cmce", "cell": {"a": 15.803, "b": 12.562, "c": 12.562}, "sites": [["Mo", "8d", 0.1193, 0, 0], ["Mo", "8f", 0, 0.0654, 0.1356], ["Mo", "8f", 0, 0.1357, 0.9347], ["I", "8d", 0.2968, 0, 0], ["I", "8f", 0, 0.1505, 0.3492], ["I", "16g", 0.1233, 0.0736, 0.7915], ["I", "16g", 0.1237, 0.2086, 0.0733]]}}, "measured": ["Measured at an unlisted temperature: a = 15.803 Å, b = 12.562 Å and c = 12.562 Å (Zhurnal Neorganicheskoi Khimii 26, 1964, 1981; COD 1529547). The relaxed volume is 2.3% larger. In the measured cell, the relaxed fractional coordinates put every atom within 0.13 Å of its measured place."], "notes_on_the_results": {"notes": ["Relaxed MoI₂: space group Cmce, 36 atoms in the primitive cell, 35.44 Å³ per atom, 5.46 g/cm³", "Neighbours: Mo1, Mo2 and Mo3 have 4 Mo at 2.66 Å and 5 I at 2.76 to 2.87 Å. I1 has 1 Mo at 2.81 Å. I2 has 2 Mo at 2.87 Å (134° apart). I3 and I4 have 3 Mo at 2.76 Å.", "The strongest bonds, judged by their lengths, form layers, and the shortest contact between those is I–I at 4.03 Å.", "DFT ends in this structure both from the starting structure and from a learned potential's guess.", "Formation energy: −0.397 eV per atom, from bcc Mo (space group Im-3m) and solid I₂ (space group Cmce).", "Magnetism: no moments survive from a start with parallel spins.", "Band gap (PBEsol): 1.71 eV, direct, at a point near k = (0, 0.48, 0.39). The conduction bands are as low at the zone-boundary point k = (0.5, 0.5, 0.5), to within 0.01 eV. Spin–orbit coupling, which is left out, may narrow this gap. In our tests on 207 iodides, pooled over methods from PBE and r²SCAN to hybrids and G₀W₀, it took 0.2 eV off the gap in the median, and up to 0.5. Here k is in the reciprocal axes of the conventional cell."]}, "run_times": {"this_calculation": ["The learned potential PET-MAD, first guess at the structure, which DFT may not use (36 atoms): 13 s on 4 vCPUs (Intel Xeon).", "PBEsol single point, 2 runs (36 atoms, 8 k-points, spin-polarised): 42 to 44 s each on 4 vCPUs (AMD EPYC).", "PBEsol relaxation, 3 runs (36 atoms): from 17 s (36 k-points, 2 steps) to 22 s (8 k-points, 7 steps) on 16 vCPUs, summing to 58 s.", "PBEsol single point with band energies, 3 runs (36 atoms, 8 k-points): from 19 s (bands at 22 k-points) to 31 s (bands at 20 k-points) on 16 vCPUs, summing to 71 s.", "PBEsol single point with band energies (36 atoms, 8 k-points, bands at 6 k-points): 72 s on 4 vCPUs (Intel Xeon).", "Together these used 46 vCPU-minutes."]}}